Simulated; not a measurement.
{"formula": "BaGa2Sn", "space_group": "Pnma", "property": "optical response and colour of a metal", "method": {"name": "r²SCAN", "program": "dft", "known_error": "In our tests on 21 metals, its reflectance near 633 nm missed the measured one by 4 percentage points in the median, but by 19 to 28 in copper, TiN and AuAl₂, and in an earlier test by 38 in VN."}, "notes": ["The spectrum is that of independent particles, without local fields or spin–orbit coupling. The free electrons' damping isn't calculated, but taken as 0.1 eV. The transitions between bands are smeared by 0.1 eV, and their lifetimes, which would smooth peaks and dips, are left out.", "A reflectance is a flat surface's at normal incidence, and the colour is that of its mirror reflection in daylight. They and ε are means over polarisations. The film is free-standing and has that mean ε, and the sunlight is AM1.5G. The sphere is far smaller than the wavelength, and a value for a range is a mean over photon energy. The dip is the lowest clear local minimum from 390 to 750 nm, and its place is only rough.", "The lowest plasmon is taken as the first energy at which ε₁ rises through zero with an ε₂ under 2, or under 5 if that zero is sharp. The strongest peak of energy loss can lie far higher. Over 8 eV ε₁ often grazes zero, so the plasmon can be many eV wide, and another zero could have counted. Its energy hasn't been tested against measurement."], "values": {"unscreened_plasma_energy_of_free_electrons_eV": 2.32, "least_unscreened_plasma_energy_over_polarisations_eV": 1.64, "polarisation_of_plasmon_and_onset": "along b", "lowest_plasmon_eV": 11.31, "interband_onset_eV": null, "reflectance_percent": {"450 nm": 57, "550 nm": 56, "633 nm": 58, "650 nm": 58}, "permittivity_at_633_nm": {"ε1": -1.6, "ε2": 24}, "dip_in_reflectance": {"wavelength_nm": 490, "reflectance_percent": 54}, "interband_ε2": {"0.5 eV": 66, "0.75 eV": 42, "1 eV": 30, "1.25 eV": 30, "1.5 eV": 28, "2 eV": 23, "3 eV": 17, "5 eV": 5.7}, "plasmonic_quality_−ε1/ε2_at_633_nm": 0.06, "colour_CIELAB": {"L*": 80, "a*": 2, "b*": 0, "C*": 2}, "sunlight_absorbed_by_an_opaque_piece_percent": 41, "daylight_through_a_10_nm_film_percent": 22, "width_of_hyperbolic_range_eV": 0.0, "absorption_of_a_small_sphere_in_water_um2_per_um3": {"400 to 700 nm": 13, "700 to 1350 nm": 4.2}, "mean_interband_ε2_from_800_to_2500_nm": 36}, "structure": {"cell": {"a": 7.773, "b": 4.708, "c": 11.934}, "sites": [["Ba", "4c", 0.1317, 0.25, 0.1329], ["Ga", "4c", 0.0324, 0.25, 0.6589], ["Ga", "4c", 0.1899, 0.25, 0.8468], ["Sn", "4c", 0.1444, 0.25, 0.4319]], "relaxed_in": "r²SCAN", "starting_structure": "a calculated one from the Alexandria database"}, "ground_state": {"method": "r²SCAN", "program": "dft", "energy_above_hull_meV_per_atom": 67, "magnetic_order": "none"}, "notes_on_the_results": {"notes": ["The free electrons' plasma energy is 2.32 eV (1.7 along a, 3.2 along b and 1.6 along c). The plasmon is given for light polarised along b, where the crystal conducts best. With the transitions between bands, the lowest plasmon lies at 11.31 eV, where that polarisation's ε₁ rises through zero and ε₂, with the free electrons' part, is 0.35.", "For light polarised along b, the ε₂ of the transitions between bands is already over 1 at 0.3 eV, the lowest energy that is looked at, so no onset is given. A clear window, in which it stays under 1 just above the plasmon, is looked for only where the plasmon lies under 5 eV.", "At 633 nm, by axis, ε is 1.3 + 23i along a, −8.4 + 25i along b and 2.3 + 25i along c. Depending on the polarisation, it reflects 55% along a, 64% along b and 56% along c, a contrast of 9 points.", "The absorption of a small sphere of it in water has no strong, clear peak between 0.5 and 5 eV, but rises to 92 μm² per μm³ by 5 eV. The sphere's plasmon needs ε₁ near −3.5 and a small ε₂.", "From 0.3 eV, the lowest energy that is looked at, to 2.71 eV, ε₁ is negative for one polarisation and positive for another. But to count as hyperbolic it has to be larger in size than ε₂ in both, and no such range is 0.05 eV wide. Within that stretch it comes nearest at 0.72 eV, where ε is 15 + 31i along a, −55 + 72i along b and 25 + 33i along c."]}, "run_times": {"this_property": ["r²SCAN single point with independent-particle optics (16 atoms, 144 k-points, 72-point k-mesh for the optics, 241 bands, k·p interpolation between the k-points): 96 s on 16 vCPUs (Intel Xeon)."]}}